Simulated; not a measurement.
{"formula": "Na5VO5", "space_group": "Pbcm", "property": "Bader charges", "method": {"name": "r²SCAN, with Bader's analysis of the density", "program": "our DFT code", "known_error": "In our tests on over 100 crystals, our DFT code's and VASP's mean charges of an element differed by 0.01 e in the median, and by about 0.3 e at most, in perchlorates, where our DFT code's match a calculation with all the electrons."}, "notes": ["Sites are numbered by element in the order of the structure's list, and are given only where an element's atoms differ by 0.05 e or more.", "A Bader charge is not an oxidation state: in a salt it's usually smaller, and in an alloy it also counts how the atoms share the space.", "Our own script averages the atoms' charges, and gives any maximum of the density on a bond between two like atoms of a non-metal or metalloid to those atoms.", "The remaining notes are on the crystal's structure and ground state.", "In our tests on thirteen oxides of pentavalent V, the gap in r²SCAN was from 13% narrower than the measured one to 30% wider, and more often wider."], "caution": "The crystal's structure or ground state is in some doubt; see the notes after the results.", "structure": {"cell": {"a": 5.742, "b": 15.951, "c": 6.564}, "sites": [["Na", "4c", 0.0209, 0.25, 0], ["Na", "4d", 0.1754, 0.0839, 0.25], ["Na", "4d", 0.5061, 0.2307, 0.25], ["Na", "8e", 0.2805, 0.5814, 0.0145], ["V", "4d", 0.2877, 0.4071, 0.25], ["O", "4d", -0.0089, 0.9461, 0.25], ["O", "4d", 0.1404, 0.6726, 0.25], ["O", "4d", 0.4812, 0.4887, 0.25], ["O", "8e", 0.3448, 0.1532, 0.5391]], "relaxed_in": "r²SCAN", "starting_structure": "a calculated one from the Materials Project"}, "values": {"mean_charges_e": {"Na": 0.86, "V": 2.2, "O": -1.3}, "charges_of_unlike_sites_e": {"O1": -1.23, "O2": -1.61, "O3": -1.2, "O4": -1.23}, "mean_basin_volumes_Å3": {"Na": 9.0, "V": 7.7, "O": 19.5}}, "ground_state": {"method": "r²SCAN", "program": "our DFT code", "energy_above_hull_meV_per_atom": 0, "magnetic_order": "none"}, "notes_on_the_results": {"notes": ["The remaining notes are on the crystal's structure and ground state.", "Learned potentials relaxed some other structures of this formula and put them higher, and DFT didn't calculate them, so one may still be lower."]}, "run_times": {"this_property": ["Our DFT code, r²SCAN single point with Bader charges (44 atoms, 72 k-points): 24 s on 16 vCPUs (AMD EPYC)."]}}